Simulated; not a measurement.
{"formula": "YIn(PO4)2", "space_group": "I-4m2", "property": "Bader charges", "method": {"name": "r²SCAN, with Bader's analysis of the density", "program": "our DFT code", "known_error": "In our tests on over 100 crystals, our DFT code's and VASP's mean charges of an element differed by 0.01 e in the median, and by about 0.3 e at most, in perchlorates, where our DFT code's match a calculation with all the electrons."}, "notes": ["A Bader charge is not an oxidation state: in a salt it's usually smaller, and in an alloy it also counts how the atoms share the space.", "Our own script averages the atoms' charges, and gives any maximum of the density on a bond between two like atoms of a non-metal or metalloid to those atoms.", "The remaining notes are on the crystal's structure and ground state.", "The gap in r²SCAN is typically 20 to 30% too narrow, by our tests."], "values": {"mean_charges_e": {"Y": 2.33, "In": 2.16, "P": 3.88, "O": -1.53}, "mean_basin_volumes_Å3": {"Y": 11.4, "In": 11.0, "P": 2.8, "O": 13.8}}, "structure": {"cell": {"a": 6.817, "c": 5.949}, "sites": [["Y", "2a", 0, 0, 0], ["In", "2c", 0, 0.5, 0.25], ["P", "2b", 0, 0, 0.5], ["P", "2d", 0, 0.5, 0.75], ["O", "8i", 0.1774, 0, 0.6614], ["O", "8i", 0.3258, 0, 0.085]], "relaxed_in": "r²SCAN", "starting_structure": "a calculated one, made by putting other elements into a structure from the Materials Project or the Crystallography Open Database and relaxing it with the learned potential PET-OMat"}, "ground_state": {"method": "r²SCAN", "program": "our DFT code", "energy_above_hull_meV_per_atom": 28, "magnetic_order": "none"}, "run_times": {"this_property": ["Our DFT code, r²SCAN single point with Bader charges (12 atoms, 256 k-points): 16 s on 4 vCPUs (AMD EPYC)."]}}